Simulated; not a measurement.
{"material": "amorphous Si₈₂Y₁₃Sc₅ oxynitride with 38% N", "family": "silicate, aluminate and oxynitride glasses", "design": {"Al": 0, "Mg": 0, "Sr": 0, "La": 0, "Y": 13, "Sc": 5, "Ta": 0, "Ti": 0, "nitrogen": 38}, "nominal_atomic_percent": {"Si": 31.48, "Y": 4.99, "Sc": 1.92, "O": 38.2, "N": 23.41}, "method": "A learned potential (a NEP fitted to r²SCAN) cooled 16 melts of about 400 atoms from 4170 K at 7 K/ps in LAMMPS. Anions were kept from pairing in the melts, and any percentage of N in the name is of the anions. The densities and neighbours are the potential's, at 300 K, over the 16 that stayed amorphous. The mean coordination counts the anions around a cation, which lie within 2.75 Å of Sc, 2.1 Å of Si and 3 Å of Y, or 0.1 Å more for nitrogen. The neighbours are counted in the same way. The rest are means over small cells, which the potential quenched faster. r²SCAN in the DFT code relaxed the atoms without spin, in a cell whose volume the potential had set, and HSE06 was run on the result. A gap lies between a cell's highest filled and lowest empty levels at Γ, so tail and defect states count. The formation energy is from the elements' crystals and O₂ and N₂ molecules, with no correction. The quench is many orders of magnitude faster than any real melt's, and the glass has no hydrogen or pores, so a deposited film may be denser or lighter. This composition may crystallise, unmix or lose nitrogen when it is really melted.", "check_against_measurements": {"summary": "This method's density was compared with 56 measurements on bulk silicate, aluminate and oxynitride glasses, of which 23 were new after the potential's last refit. It was 4% low on average and 11% low at worst, in the only glass with Ta, and a change between two glasses was off by 3.7% (root mean square). Only one glass had Ti, and every one with nitrogen also had Mg, Sr, Sc, Y or La. The number density is the same quantity over the known mean mass, so it has the same errors. No deposited film was compared, and nor was any gap, formation energy or coordination number.", "properties": {"density": {"bar": "met", "least_change_taken_as_resolved": "8%"}, "number density": {"bar": "met", "least_change_taken_as_resolved": "8%"}}}, "density_g_per_cm3": {"mean": 3.053, "standard_error": 0.009}, "atoms_per_nm3": {"mean": 78.128, "standard_error": 0.227}, "mean_coordination": {"mean": 4.388, "standard_error": 0.01}, "formation_energy_ev_per_atom": {"mean": -2.261, "standard_error": 0.009}, "r2scan_gap_ev": {"mean": 3.403, "standard_error": 0.118}, "hse06_gap_ev": {"mean": 4.388, "standard_error": 0.125}, "each_glass_density_g_per_cm3": [3.016, 3.072, 3.104, 3.024, 3.119, 3.033, 3.022, 3.029, 3.053, 3.033, 3.119, 3.045, 3.052, 3.036, 3.012, 3.085], "neighbours": {"Sc": {"O": {"number": 3.492, "distance_angstrom": 2.182}, "N": {"number": 2.032, "distance_angstrom": 2.266}}, "Si": {"O": {"number": 2.081, "distance_angstrom": 1.648}, "N": {"number": 1.924, "distance_angstrom": 1.73}}, "Y": {"O": {"number": 4.384, "distance_angstrom": 2.4}, "N": {"number": 1.978, "distance_angstrom": 2.478}}}, "small_cells": {"asked": 6, "relaxed": 6, "with_hse06": 6, "whose_relaxation_ended_early": 0, "with_crystalline_order": 0}, "run_times": ["a learned potential's quench at 7 K/ps in LAMMPS, 4 melts to a run, 4 runs (399 to 401 atoms): 3,605 to 3,892 s each on 4 vCPUs (AMD EPYC).", "a learned potential's quench of 6 small cells in LAMMPS (81 atoms): 374 s on 4 vCPUs (AMD EPYC).", "r²SCAN relaxation, 6 runs (78 to 83 atoms): 35 to 63 s each on 16 vCPUs (Intel Xeon).", "r²SCAN single point, 6 runs (78 to 83 atoms): 6 to 14 s each on 16 vCPUs (Intel Xeon).", "HSE06 single point, 6 runs (78 to 83 atoms): 16 to 26 s each on 16 vCPUs (Intel Xeon)."]}